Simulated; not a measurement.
{"formula": "B2AsP", "space_group": "P-4m2", "property": "point defect", "of": {"defect": "Be on B's site"}, "method": {"name": "DD-RSH-CAM supercell at one k-point, with the atoms held where r²SCAN left them after a search in PBEsol, and corrected for its size", "program": "VASP 6.6.1, with our DFT code for the band gap and the permittivities, and pydefect 0.10.1 for the correction", "known_error": "Four deep acceptors' levels were 0.4 to 1.2 eV deeper than measured."}, "notes": ["Charges from +1 to −1 were calculated, in a supercell of 68 atoms whose images lie 9.9 Å apart. There, at one mean-value k-point, away from Γ, VASP relaxed eight defect structures with PBEsol, and then, with r²SCAN, the best at each charge that the defect held. A relaxation stops, often at its first step in the second functional, once it is predicted to gain under 4 meV more in the first or 8 meV in the second, and that gain is counted. One that runs out of steps may have up to 50 meV left. The size correction (after Kumagai and Oba) uses a static permittivity of 9.1 to 9.2 by axis.", "Only the nearest neighbours are listed, so longer bonds may be left out.", "A shallow level's depth isn't the hybrid's own, since the model takes its mass and permittivity from the study in r²SCAN.", "The remaining notes are on the crystal's structure and ground state.", "The gap in r²SCAN is typically 20 to 30% too narrow, by our tests."], "caution": "Some of these results are doubtful; see the notes after them.", "values": {"host_band_gap_eV": 1.79, "stable_charges": [0, -1], "transition_levels": [{"charges": "0/-1", "above_valence_band_eV": 0.06, "below_conduction_band_eV": 1.73, "kind": "shallow acceptor"}]}, "structure": {"cell": {"a": 3.293, "c": 4.661}, "sites": [["B", "2g", 0, 0.5, 0.2624], ["As", "1a", 0, 0, 0], ["P", "1c", 0.5, 0.5, 0.5]], "relaxed_in": "r²SCAN", "starting_structure": "a calculated one from the Alexandria database"}, "ground_state": {"method": "r²SCAN", "program": "our DFT code", "energy_above_hull_meV_per_atom": 29, "magnetic_order": "none"}, "notes_on_the_results": {"notes": ["VASP then ran DD-RSH-CAM on two of the defect's structures and on the perfect cell, with the atoms held. Those are the states that were stable in r²SCAN or might become so, and the hybrid hasn't tested any other charge. The valence-band top is the perfect cell's highest level, moved by r²SCAN's step from its k-point to the true top, and the gap of 1.8 eV is DD-RSH-CAM's by our DFT code. DD-RSH-CAM's share of exact exchange falls from 100% at short range to 11% at long range, which is the inverse of the crystal's electronic permittivity, and is half way between at 0.3 Å.", "As the Fermi level rises through the gap, the defect's charge goes from 0 to −1. (0/−1) is shallow: no deeper state of its hole was found, and a hydrogen-like model with a calculated band mass of 0.35 free-electron masses binds it by roughly 0.057 eV. No positive state was found to be stable in the gap.", "Counting from the valence-band top, the study from r²SCAN's energies, in HSE06's gap of 1.8 eV, has (0/−1) shallow, about 0.057 eV from the valence-band top by a hydrogen-like model.", "At a charge of −1, it has 2 P at 2.06 Å and 2 As at 2.11 Å, where B had 2 P at 1.98 Å and 2 As at 2.05 Å.", "In DD-RSH-CAM some of the charge is in a band at a charge of 0, so that state is left out.", "These further numbers aren't settled. A state at a charge of 0 isn't counted, since some of the charge is in a band. If it is counted, then by DD-RSH-CAM's own states, at 0 and −1, (0/−1) lies 0.16 eV above the valence-band top. The energy of so spread a hole depends on the cell. At its one k-point, the perfect crystal's highest filled level lies 0.42 eV below the valence-band top, and the hole gains up to 0.21 eV by exchange with itself."]}, "run_times": {"this_property": ["Our DFT code, r²SCAN DFPT permittivity and Born charges with their ground state (4 atoms, 490 k-points, 1,690-point k-mesh for the density and further k-points of its own for the field's response): 29 s on 4 vCPUs (AMD EPYC).", "Our DFT code, RPA@r²SCAN dielectric matrix at one q-point with its ground state (4 atoms, 8 k-points, 454 empty bands, 150 eV screening cutoff): 5 s on 4 vCPUs (Intel Xeon).", "Our DFT code, DD-RSH-CAM single point (4 atoms, 256 k-points): 14 s on 16 vCPUs (Intel Xeon).", "Our DFT code, DD-RSH-CAM's screened stand-in single point with band energies (4 atoms, 256 k-points, bands at 3 k-points): 19 s on 16 vCPUs (Intel Xeon).", "Our DFT code, r²SCAN single point (4 atoms, 245 k-points): 5 s on 4 vCPUs (Intel Xeon).", "Our DFT code, HSE06 single point with band energies (4 atoms, 256 k-points, bands at 3 k-points): 16 s on 16 vCPUs (Intel Xeon).", "Our DFT code, r²SCAN single point with band energies (4 atoms, 567 k-points, bands at 4 k-points): 7 s on 4 vCPUs (Intel Xeon).", "Our DFT code, r²SCAN DFPT Γ-point phonons, permittivity and Born charges with their ground state (4 atoms, 490 k-points, 1,690-point k-mesh for the density and further k-points of its own for the field's response): 53 s on 4 vCPUs (AMD EPYC).", "pydefect, finite-size charge corrections, 8 runs: 2 to 3 s each on 4 vCPUs (AMD EPYC), summing to 23 s.", "Its runs, timed or not, include those on the perfect crystal, and the semilocal search for the defect's structures."]}}